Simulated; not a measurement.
{"formula": "Y2In3UTe6", "space_group": "C2/m", "property": "magnetic ground state among collinear orders", "method": {"name": "r²SCAN+rVV10", "program": "dft", "known_error": "On compounds of Ce, Yb and the actinides in our tests, it told rightly whether a magnet has a net moment or is an antiferromagnet in 29 of 41, and gave moments to 30 of 43 that have no magnetic order. Its competing phases and elements may have used any of our builds. Put on one zero, their energies agreed within 0.13 meV per atom in nine of ten, but about one magnetic run in fifty ended in another state."}, "notes": ["The moments are spins alone, and a site's is that within a sphere whose radius is about 0.4 of its atom's shortest bond.", "The values with spin–orbit coupling rest on a further run, with no atom moved and the spins started along c. All the others leave it out. A small change in an actinide's spin doesn't show that the coupling matters little.", "A partly filled 5f shell has several states in r²SCAN, and a calculation can end in one that is up to 0.1 eV per atom above the lowest, with another gap and another ranking of the magnetic orders.", "The moments on uranium are the spins alone, without the orbital moment, which opposes the spin and is usually as large or larger. The real moments on uranium, and their order, may be quite different, or they may vanish.", "The ground state's band edges weren't searched for again with spin–orbit coupling, so its gap with that may be too wide. The ground state's two gaps alone don't show whether spin–orbit coupling has inverted the bands."], "caution": "Some of these results are doubtful; see the notes after them.", "structure": {"cell": {"a": 7.638, "b": 13.223, "c": 8.432, "beta": 107.57}, "sites": [["Y", "4g", 0, 0.167, 0], ["In", "2c", 0, 0, 0.5], ["In", "4h", 0, 0.3352, 0.5], ["U", "2b", 0, 0.5, 0], ["Te", "4i", 0.2341, 0, 0.2219], ["Te", "8j", 0.2446, 0.3302, 0.2241]], "relaxed_in": "r²SCAN+rVV10", "starting_structure": "a calculated one from the Alexandria database"}, "values": {"magnetic_order": "antiferromagnetic", "kind_of_order_is_decided_in_this_method": true, "net_moment_μB_per_formula_unit": 0.0, "site_moments_μB": {"U": [2.75, -2.75]}, "with_spin_orbit": {"sizes_of_spin_moments_μB": {"U": 2.61}}, "without_it_on_the_same_k_points": {"sizes_of_spin_moments_μB": {"U": 2.75}}, "list_of_orders": [{"order": "the ground state's order (spins opposed in half of the U–U pairs at 7.62 Å and none at 8.44 Å)", "energy_meV_per_magnetic_atom": -10.4}, {"order": "spins opposed in half of the U–U pairs at 7.62 Å and all at 8.44 Å", "energy_meV_per_magnetic_atom": -10.1}, {"order": "spins opposed in none of the U–U pairs at 7.62 Å and all at 8.44 Å", "energy_meV_per_magnetic_atom": -1.1}, {"order": "spins opposed in all of the U–U pairs at 7.62 Å and all at 8.44 Å", "energy_meV_per_magnetic_atom": -0.9}, {"order": "parallel spins", "energy_meV_per_magnetic_atom": 0}]}, "ground_state": {"method": "r²SCAN+rVV10", "program": "dft", "energy_above_hull_meV_per_atom": 36}, "notes_on_the_results": {"notes": ["By their coarse meshes of k-points, the list's energies can be several meV off.", "Spins are opposed in 2/3 of the U–U pairs at 7.64 Å and in none at 8.43 Å. The spins form alternating (110) layers, 6.4 Å apart. With its spins parallel, the net moment is 3.00 μB per formula unit, which counts the spin outside the spheres too.", "This is the lowest state found from seven collinear starts. The list's distances and energies, per U, are from rougher runs with fewer k-points, on the structure relaxed from parallel spins. With the two compared states relaxed and with the full k-points, this state lies 8.8 meV per U below parallel spins. The list leaves out further states, from +0.4 up.", "In r²SCAN+rVV10, a gap as narrow as this crystal's is often half the real one, or less."]}}